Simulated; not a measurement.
{"formula": "Ba4PSe2Br", "space_group": "P2/m", "property": "effective masses", "method": {"name": "r²SCAN+rVV10 without spin–orbit coupling or phonons, as the bare bands' conductivity masses, averaged over each edge's carriers at 300 K", "program": "The DFT code and BoltzTraP2 26.3.1", "known_error": "In our tests against HSE06 with spin–orbit coupling, r²SCAN's mean masses were 8% off for the electrons of 12 semiconductors and 13% off for the holes of nine, which were mostly too light."}, "notes": ["A carrier's mass is the harmonic mean over directions.", "The distance to the next band is the least at one k-point, among the states within 0.1 eV of the edge."], "caution": "The crystal's structure or ground state is in some doubt; see the notes after the results.", "structure": {"cell": {"a": 8.063, "b": 4.685, "c": 8.098, "beta": 108.9}, "sites": [["Ba", "2m", 0.2561, 0, 0.7699], ["Ba", "2n", 0.2448, 0.5, 0.2362], ["P", "1a", 0, 0, 0], ["Se", "1e", 0.5, 0.5, 0], ["Se", "1g", 0.5, 0, 0.5], ["Br", "1f", 0, 0.5, 0.5]], "relaxed_in": "r²SCAN+rVV10", "starting_structure": "a calculated one from the Alexandria database"}, "values": {"electron_mass_mₑ": 0.43, "electron_masses_by_direction_mₑ": {"along b": 0.32, "along [101]": 0.32, "along [10−1]": 1.5}, "electron_density_of_states_mass_mₑ": 0.53, "effective_density_of_conduction_states_at_300_K_per_cm3": 9.8e+18, "conduction_bottom_at": "Γ", "distance_to_the_next_conduction_band_eV": 1.19, "hole_mass_mₑ": 0.79, "hole_masses_by_direction_mₑ": {"along b": 0.37, "along [101]": 1.1, "along [10−1]": 5.5}, "hole_density_of_states_mass_mₑ": 1.1, "effective_density_of_valence_states_at_300_K_per_cm3": 2.7e+19, "valence_top_at": "Γ", "distance_to_the_next_valence_band_eV": 0.11}, "ground_state": {"method": "r²SCAN+rVV10", "program": "dft", "energy_above_hull_meV_per_atom": 35, "magnetic_order": "none"}, "notes_on_the_results": {"notes": ["The remaining notes are on the crystal's structure and ground state.", "At its size, the gap in r²SCAN+rVV10 is typically 20 to 40% too narrow, by our tests, and can be under half the real one."]}, "run_times": {"this_property": ["r²SCAN+rVV10 single point with band energies, 6 runs (8 atoms, 80 k-points): from 9 s (bands at 63 k-points) to 21 s (bands at 320 k-points) on 16 vCPUs (Intel Xeon), summing to 88 s.", "BoltzTraP2, band interpolation and Boltzmann transport (8 atoms, 5 bands, 649 irreducible k-points): 25 s on 4 vCPUs (Intel Xeon).", "Together these used 25 vCPU-minutes."]}}